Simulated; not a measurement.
{"formula": "Cs2ZrBi2", "space_group": "Ibam", "property": "effective masses", "method": {"name": "r²SCAN+rVV10 without spin–orbit coupling or phonons, as the bare bands' conductivity masses, averaged over each edge's carriers at 300 K", "program": "The DFT code and BoltzTraP2 26.3.1", "known_error": "In our tests against HSE06 with spin–orbit coupling, r²SCAN's mean masses were 8% off for the electrons of 12 semiconductors and 13% off for the holes of nine, which were mostly too light."}, "notes": ["A carrier's mass is the harmonic mean over directions.", "The distance to the next band is the least at one k-point, among the states within 0.1 eV of the edge.", "Spin–orbit coupling on its heavy atoms can change the masses markedly.", "Coordinates of k are in the reciprocal axes of the conventional cell.", "The remaining notes are on the crystal's structure and ground state.", "The ground state's two gaps alone don't show whether spin–orbit coupling has inverted the bands.", "Without spin–orbit coupling, the gap in r²SCAN+rVV10 of a compound of Pb, Bi or Po can be far wider than the real one, as it is in PbTe and Bi₂Te₃."], "caution": "Some of these results are doubtful; see the notes after them.", "values": {"electron_mass_mₑ": 3.0, "electron_masses_by_direction_mₑ": {"along c": 1.6, "along a": 2.8, "along b": 24}, "electron_density_of_states_mass_mₑ": 4.3, "effective_density_of_conduction_states_at_300_K_per_cm3": 2.2e+20, "conduction_bottom_at": "near k = (0.56, 0, 0)", "distance_to_the_next_conduction_band_eV": 0.02, "hole_mass_mₑ": 0.35, "hole_masses_by_direction_mₑ": {"along c": 0.14, "along b": 0.98, "along a": 2.8}, "hole_density_of_states_mass_mₑ": 0.65, "effective_density_of_valence_states_at_300_K_per_cm3": 1.3e+19, "valence_top_at": "zone-boundary point k = (0, 1, 0)", "distance_to_the_next_valence_band_eV": 0.69}, "structure": {"cell": {"a": 8.314, "b": 15.693, "c": 7.432}, "sites": [["Cs", "8j", 0.1517, 0.3493, 0], ["Zr", "4a", 0, 0, 0.25], ["Bi", "8j", 0.1839, 0.1016, 0]], "relaxed_in": "r²SCAN+rVV10", "starting_structure": "a calculated one from the Alexandria database"}, "ground_state": {"method": "r²SCAN+rVV10", "program": "dft", "energy_above_hull_meV_per_atom": 17, "magnetic_order": "none"}, "notes_on_the_results": {"notes": ["Spin–orbit coupling may invert these bands, which would make these masses false."]}, "run_times": {"this_property": ["r²SCAN+rVV10 single point with band energies, 6 runs (10 atoms, 48 k-points): from 11 s (bands at 26 k-points) to 52 s (bands at 320 k-points) on 16 vCPUs, summing to 2.9 min.", "r²SCAN+rVV10 single point with band energies (10 atoms, 48 k-points, bands at 1 k-point): 18 s on 4 vCPUs (Intel Xeon).", "BoltzTraP2, band interpolation and Boltzmann transport (10 atoms, 4 bands, 642 irreducible k-points): 11 s on 4 vCPUs (AMD EPYC).", "Together these used 49 vCPU-minutes."]}}